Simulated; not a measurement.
{"formula": "Ag3Au2Zn4", "space_group": "C2/m", "property": "electric field gradients and quadrupole couplings", "method": {"name": "r²SCAN", "program": "dft", "known_error": "In our tests on 74 crystals, 83 quadrupole couplings of various elements lay typically 10% from the measured ones, and within 25% four times in five, though small ones can be far off."}, "notes": ["Spin–orbit coupling is left out, which can move the gradients at and beside Au. In our tests it moved some heavy elements' by next to nothing, and Bi's in Bi₂Se₃ by over half."], "caution": "Some of these results are doubtful; see the notes after them.", "values": {"sites": null}, "structure": {"cell": {"a": 7.64, "b": 4.473, "c": 8.29, "beta": 88.79}, "sites": [["Ag", "2a", 0, 0, 0], ["Ag", "4i", 0.333, 0, 0.4315], ["Au", "4i", 0.3329, 0, 0.7835], ["Zn", "4i", -0.0004, 0, 0.3338], ["Zn", "4i", 0.3335, 0, 0.1078]], "relaxed_in": "r²SCAN", "starting_structure": "a calculated one from the Alexandria database"}, "ground_state": {"method": "r²SCAN", "program": "dft", "energy_above_hull_meV_per_atom": 13, "magnetic_order": "none"}, "notes_on_the_results": {"notes": ["The gradients are for atoms at rest. Vzz is the tensor's principal value of largest size, in 10²¹ V/m², and η its asymmetry. C_Q is the size of eQVzz/h, for ¹⁹⁷Au, which has spin 3/2 and Q = +547 mb (Stone, IAEA, INDC(NDS)-0833, 2021). A site's number counts its element's sites in the structure's order. None is given as a value, since a gradient at Au didn't settle.", "The gradient at Au didn't settle, since its Vzz of about −1.62 changes by 0.73 on a coarser mesh of k-points.", "Vzz at other sites: Ag1 −1.16 (with η = 0.84, so of unsure sign), Ag2 −1.22, Zn1 +1.72, Zn2 −0.54.", "At another element's site that isn't called unsure, a coarser mesh of k-points may change the gradient by up to a quarter, or by 0.04 × 10²¹ V/m² where it is small."]}, "run_times": {"this_property": ["r²SCAN single point with electric field gradients, 2 runs (9 atoms, 800 eV cutoff): 65 s (1,350 k-points) and 1.9 min (2,880 k-points) on 16 vCPUs (AMD EPYC)."]}}